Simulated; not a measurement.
{"step": "SiH4* + Br* → SiH3* + HBr*", "covered_by": "Br*, 12 in the cell, or 7.9 a nm²", "face": "TaSi₂(10-12)", "about": "Part of a network of reactions for the thermal atomic layer deposition of TaSi2 on itself. The slab was cut from the crystal at rev-vdW-DF2's lattice (a = 4.800, c = 6.586 Å), and is 7.6 Å thick, with its lowest 52% of atoms held and Si outermost. In rev-vdW-DF2 it had the lowest surface energy of 24 endings of 6 low-index faces that aren't polar, each in its smallest cell, at chemical potentials midway between those of the film's equilibria with its two neighbouring solids. In rev-vdW-DF2's tests of this slab with Cl, CO and an adatom, a finer k-mesh than the energies' moved an energy of adsorption by up to 0.009 eV (0.6%), a wider cell (where the site was the same) by 0.01 eV (0.7%), and more held layers by 0.06 eV (3.8%), where the percentages are of those energies' mean size.", "method": "Plane-wave PAW DFT in our DFT code. rev-vdW-DF2 made the structures and vibrations, from starts that learned potentials proposed, and r²SCAN+rVV10, optB88-vdW and RPBE are single points on those structures. optB88-vdW is close kin to rev-vdW-DF2, so their agreement shows little. RPBE has no dispersion, so it binds large fragments too weakly, to the slab and to each other. A star marks what is adsorbed. Energies are electronic, with no zero-point energy unless they say so. PET-MAD ran with D3 dispersion. The slab is Ta27Si60, with its lowest 45 atoms held, in a cell of 1.53 nm² by 27.5 Å, with a dipole correction. Its k-mesh is 2×2 shifted for structures and 3×3 shifted for energies, which are extrapolated from a Gaussian smearing of 0.2 eV. Each energy had a search for lower electronic states. rev-vdW-DF2's also tested for a magnet, and the other methods have spin only where it found one. In a bond or a structure the slab's atoms are marked (s) and the layer's (l), and z is from the slab's highest atom under the layer alone. Atoms count as bonded within 1.22 times the sum of their covalent radii plus 0.1 Å, and hollows of different stacking aren't told apart. Wavenumbers are with the slab held still, so by the reduced mass the stretch of a bond to one of its atoms is too low, by up to about half where that atom is much the lighter. The layer is held still too, so the stretch of a heavy atom's bond to one of its light atoms can be several times too low. The layer's copies are spectators, and whatever the equation names is added to them. Every structure has that same count, which stay whole on the slab but are arranged anew, and its energy is taken against the layer alone, as its own search arranged it, which needn't be the lowest way. What is added can squeeze the spectators into the rest of a small cell, which can cost more than on a wide face at this coverage. Only a metal atom that is added, bare or in a complex, may bond to spectators, and not if one of its ligands is their like. Any other bond to one counts as another species, and so as another step. Whether such a layer would form, or last at a process's temperature, isn't tested here. Each reactant and product is at its lowest found, in a cell of its own with the whole layer. But SiH4* was sought by landing the free molecule, so a lower form may lie behind a barrier. A path may pass through such a form, and the values still count from the given one.", "the_layer_alone_in_rev-vdW-DF2": {"copies_by_their_bonds": {"Br to 1 Si and 1 Ta": 6, "Br to 1 Si": 5, "Br to 1 Ta": 1}, "it_rebuilds_the_face": "It moves atoms of the slab by up to about 1.4 Å."}, "search": "The learned potential PET-MAD began 36 scans and 80 guesses with the bonds half made, tried tops in 112 further arrangements of the spectators, and refined the lowest.", "known_errors": ["Against 15 barriers of small molecules on Ru, Rh, Ir and NiAl, derived from measurements (three are those of functionals that match molecular beams, one of them RPBE), the mean absolute error was 0.41 eV (46% of the mean size) in rev-vdW-DF2, 0.50 (55%) in r²SCAN+rVV10, 0.35 (39%) in optB88-vdW and 0.16 (18%) in RPBE. On average rev-vdW-DF2 put the 7 from the gas 0.56 eV (77%) too low, the 5 splittings on the surface 0.29 eV (31%) too low and the 3 recombinations 0.28 eV (22%) too high. In rev-vdW-DF2, 29 differences between them of over 0.2 eV (0.87 on average) were 58% off, and 86% had the right sign. So rev-vdW-DF2 missed our pass mark (0.2 eV and 25%, with differences under 50% off and 85% right in sign). RPBE met it. Trends between faces are barely tested. No measured case had a halogen, a precursor or a large ligand, or was on Mo or a silicide.", "That check is of clean faces. Among spectators only two values were checked, water's binding among O on Ru and CO's barrier to burning among O on Rh (with 0.44 of a layer, against the measured 0.5), and the mean absolute error was 0.18 eV (20% of the mean size) in rev-vdW-DF2, 0.33 (37%) in r²SCAN+rVV10, 0.18 (21%) in optB88-vdW and 0.27 (30%) in RPBE. These are too few for a pass.", "A lower arrangement may exist. A fragment that is no step's reactant has seldom had such a start.", "Of 161 random states and tops on covered faces, a search twice as long from another seed found one lower by over 0.1 eV for 29 (18%), by 1.12 eV at most, and only a higher one for 25. It found one for 1 of the 2 that had none.", "In 14 random cases with no spin in the narrower cells, VASP's r²SCAN+rVV10 gave the saddles' heights over their two ends within 0.008 eV of this program's on average (1.0% of their mean size), and 0.04 eV at worst."], "outcome": "Its barrier is unknown, which doesn't show that the step is slow. At the top that was found, a spectator had reacted or been pushed off, or an atom of the slab had left its site. That may mean that the layer leaves it no room or reacts with it, or only that the search failed.", "reaction_energy_eV": {"covered": {"r²SCAN+rVV10": 0.61, "optB88-vdW": 0.67, "RPBE": 0.51, "signs": "agree"}, "clean": {"rev-vdW-DF2": 1.12, "r²SCAN+rVV10": 1.25, "optB88-vdW": 1.0, "RPBE": 0.88}}, "notes": ["SiH4* is bound differently on the clean face (Si to 1 Si and 2 Ta; H to 1 Ta (×2)), so the two faces' values are of unlike states."], "doubts": ["Some of these results are doubtful; see the notes after them."], "notes_on_the_results": {"doubts": ["SiH4*, with the layer, moves an atom of the slab by about 1.36 Å, so it doesn't simply lie on the face as that was cut.", "On PET-MAD 12 of 112 starts of SiH4* broke up, so it may split where it reaches the slab, as most of those starts put it in a ready hole in the layer. Its state is only the lowest that stayed whole.", "In rev-vdW-DF2 2 of 4 starts of SiH4* on the clean face didn't stay as they were. The lowest of those became SiH3* + H*, 0.23 eV above the given state, which may be short-lived.", "Br*, with the layer, moves an atom of the slab by about 1.46 Å, so it doesn't simply lie on the face as that was cut.", "In rev-vdW-DF2 3 of 4 starts of Br* didn't stay as they were. The lowest of those moved an atom of the surface by 2.0 Å, 0.56 eV below the given state, which may be short-lived.", "HBr*, with the layer, moves an atom of the slab by about 1.25 Å, so it doesn't simply lie on the face as that was cut.", "SiH3*, with the layer, moves an atom of the slab by about 1.19 Å, so it doesn't simply lie on the face as that was cut.", "In rev-vdW-DF2 3 of 4 starts of SiH3* didn't stay as they were. The lowest of those moved an atom of the surface by 2.0 Å, 0.61 eV below the given state, which may be short-lived."]}, "run_times": ["a search for a fragment's layers with the learned potential PET-MAD (109 atoms): 3,110 s on 16 vCPUs (AMD EPYC).", "anneals by molecular dynamics, and relaxations with a learned potential, and not DFT (99 atoms): 97 s on one shared H100.", "relaxations with a learned potential, and not DFT (99 atoms): 2 s on one shared H100.", "rev-vdW-DF2 relaxation of a slab in our DFT code, 4 runs (99 atoms): 123 to 161 s each on 16 vCPUs (AMD EPYC).", "rev-vdW-DF2 single point on a slab in our DFT code, with a search for lower electronic states, 3 runs (99 to 105 atoms): 60 to 509 s each on 16 vCPUs (AMD EPYC, Intel Xeon).", "a search for a fragment's poses with the learned potential PET-MAD (92 atoms): 251 s on 16 vCPUs (AMD EPYC).", "a search for a step's saddles with the learned potential PET-MAD, 2 runs (93 to 105 atoms): 1,986 to 6,941 s each on 16 vCPUs (AMD EPYC, Intel Xeon).", "a search for a fragment's poses among spectators with the learned potential PET-MAD (104 atoms): 1,164 s on 16 vCPUs (AMD EPYC).", "rev-vdW-DF2 search for a saddle and its ends in our DFT code, with the learned potential PET-MAD choosing the steps (105 atoms): 3,208 s on 16 vCPUs (Intel Xeon).", "r²SCAN+rVV10 single point on a slab in our DFT code, with a search for lower electronic states, 2 runs (99 to 105 atoms): 281 to 326 s each on 16 vCPUs (AMD EPYC, Intel Xeon).", "optB88-vdW single point on a slab in our DFT code, with a search for lower electronic states, 2 runs (99 to 105 atoms): 71 to 100 s each on 16 vCPUs (AMD EPYC).", "RPBE single point on a slab in our DFT code, with a search for lower electronic states, 2 runs (99 to 105 atoms): 75 to 78 s each on 16 vCPUs (AMD EPYC, Intel Xeon).", "rev-vdW-DF2 force constants of an adsorbate by finite differences in our DFT code (105 atoms): 838 s on 16 vCPUs (Intel Xeon)."]}